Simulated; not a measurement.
{"formula": "BaMoF5", "space_group": "P2_12_12_1", "property": "magnetic ground state among collinear orders", "method": {"name": "r²SCAN+U (U = 2.7 eV on Mo)", "program": "dft", "known_error": "On oxides and halides with a U in our tests, it told rightly whether a magnet has a net moment or is an antiferromagnet in 158 of 184, missed measured ordered moments by 0.3 μB on average, and gave an order to 10 of 11 that really have none. Its competing phases and elements may have used any of our builds. Put on one zero, their energies agreed within 0.13 meV per atom in nine of ten, but about one magnetic run in fifty ended in another state."}, "notes": ["The moments are spins alone, and a site's is that within a sphere whose radius is about 0.4 of its atom's shortest bond. That holds only a third to three quarters of a 4d or 5d ion's spin.", "A label such as F1 counts that element's sites, in the structure's order.", "The gap in r²SCAN+U may be too narrow, but a U on Mo or W can also open a gap in a crystal that is really a metal."], "caution": "Some of these results are doubtful; see the notes after them.", "structure": {"cell": {"a": 4.803, "b": 6.114, "c": 14.131}, "sites": [["Ba", "4a", 0.3481, 0.1476, 0.1608], ["Mo", "4a", 0.0323, 0.1299, 0.411], ["F", "4a", 0.1415, 0.8829, 0.0094], ["F", "4a", -0.1271, 0.8825, 0.4907], ["F", "4a", 0.3167, 0.6312, 0.1705], ["F", "4a", 0.3113, 0.1094, 0.825], ["F", "4a", 0.3088, 0.6203, 0.8287]], "relaxed_in": "r²SCAN+U (U = 2.7 eV on Mo)", "starting_structure": "a guess, made by putting other elements into another crystal's structure, and relaxing or resizing it with learned potentials"}, "values": {"magnetic_order": "ferromagnetic", "kind_of_order_is_decided_in_this_method": false, "net_moment_μB_per_formula_unit": 3.0, "magnetisation_T": 0.34, "site_moments_μB": {"Mo": 1.71, "F1": 0.05, "F2": 0.04, "F3": 0.04, "F4": 0.03, "F5": 0.03}, "list_of_orders": [{"order": "spins opposed in half of the Mo–Mo pairs at 3.77 Å and none at 5.49 Å", "energy_meV_per_magnetic_atom": -0.4}, {"order": "spins opposed in half of the Mo–Mo pairs at 3.77 Å and half at 5.49 Å", "energy_meV_per_magnetic_atom": -0.4}, {"order": "spins opposed in half of the Mo–Mo pairs at 3.77 Å and all at 5.49 Å", "energy_meV_per_magnetic_atom": -0.2}, {"order": "spins opposed in none of the Mo–Mo pairs at 3.77 Å and half at 5.49 Å", "energy_meV_per_magnetic_atom": 0.0}, {"order": "parallel spins", "energy_meV_per_magnetic_atom": 0}, {"order": "spins opposed in all of the Mo–Mo pairs at 3.77 Å and none at 5.49 Å", "energy_meV_per_magnetic_atom": 0.2}]}, "ground_state": {"method": "r²SCAN+U", "program": "dft", "energy_above_hull_meV_per_atom": 0}, "notes_on_the_results": {"notes": ["By their coarse meshes of k-points, the list's energies can be several meV off.", "The lowest orders that were compared lie within 1 meV per magnetic atom of each other, so in this method the crystal would order only below about 10 K, if at all, unless other pairs of spins couple more strongly.", "The crystal's relaxation moved far from the starting structure.", "The magnetic order is undecided, since the lowest states are too close to rank with confidence. One of them has opposed spins and no net moment, and the values are for another.", "No state is clearly lower than this one, of those found from 17 collinear starts. The list's distances and energies, per Mo, are from rougher runs with fewer k-points, on the structure relaxed from parallel spins. With the full k-points, and relaxed only where that promised a gain, the best other state lies 0.4 meV per Mo lower. That is so slight that parallel spins are shown by convention. The gap depends on the order: in r²SCAN+U and on the same k-points, another state, with opposed spins and no net moment, has a gap that is 0.22 eV wider. In the rougher runs, an opposed order at +0.4 meV per Mo has a gap in r²SCAN+U that is 0.34 eV wider than parallel spins'. The list leaves out further states, from +0.2 up."]}}